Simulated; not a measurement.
{"formula": "LaNi2B2C", "space_group": "I4/mmm", "property": "vacancy", "of": {"defect": "C vacancy", "charge": 0}, "method": {"name": "r²SCAN supercell, relaxed in a fixed cell", "program": "dft", "known_error": "In 25 pure metals the vacancy's energy was 0.3 eV from the measured one on average and up to 1.1 eV off; no alloy or metallic compound was checked, and of magnetic compounds only two oxides, whose O vacancies were 0.3 and 0.9 eV too high."}, "notes": ["It is in a supercell of 54 atoms that repeats every 9.4 Å.", "In the compound the chemical potential of C is at most its element's, and wherever it is lower, the vacancy costs less by as much."], "structure": {"cell": {"a": 3.779, "c": 9.775}, "sites": [["La", "2a", 0, 0, 0], ["Ni", "4d", 0, 0.5, 0.25], ["B", "4e", 0, 0, 0.3475], ["C", "2b", 0, 0, 0.5]], "relaxed_in": "r²SCAN", "starting_structure": "a calculated one from the Materials Project"}, "values": {"formation_energy_with_its_atom_put_in_its_element_eV": 0.78, "the_same_with_no_atom_moved_eV": 1.45, "element_as": "graphite (space group P6_3/mmc)", "change_of_net_moment_muB": 0.0}, "ground_state": {"method": "r²SCAN", "program": "dft", "energy_above_hull_meV_per_atom": 3, "magnetic_order": "none"}, "notes_on_the_results": {"notes": ["Relaxing moves the nearest atoms: 2 B by 0.31 Å outwards.", "A learned potential (PET-OMat) gave DFT its first guess, and found no other low minimum by pushing the atoms around this vacancy. From the undistorted crystal, DFT reached the same energy."]}, "run_times": {"this_property": ["The learned potential PET-OMat, relaxations of a supercell with a vacancy (53 atoms, 1 defect position): 33 s on 16 vCPUs (AMD EPYC).", "r²SCAN relaxation in a fixed cell, 3 runs (3×3×3 k-mesh): from 13 s to 15 s (both of those: 53 atoms, 5 steps) on 16 vCPUs (AMD EPYC), summing to 41 s.", "r²SCAN single point, 5 runs (53 atoms): from 12 s (3×3×3 k-mesh, spin-polarised) to 32 s (6×6×6 k-mesh) on 16 vCPUs (AMD EPYC), summing to 1.8 min.", "r²SCAN single point, 3 runs: from 6 s (6 atoms, 243 k-points) to 24 s (53 atoms, 3×3×3 k-mesh) on 4 vCPUs (AMD EPYC), summing to 41 s.", "Together these used 52 vCPU-minutes.", "Its runs, timed or not, include those on the perfect crystal, but not any shared ones behind its element's energy."]}}